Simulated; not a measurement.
{"subject": "A step of wet etching: the Si–C bond of Si(OH)₃–CH₃, attacked in water by water, with 6 further water molecules", "context": "The cluster is a free molecule that stands for one site of a low-k organosilicate, with no lattice to hold it. The etchant is met in rinses and every aqueous bath. Clusters and etchants are crossed systematically, so this needn't be a workable etch, and one step's rate isn't a film's etch rate.", "cluster_smiles": "O[Si:1](O)(O)[CH3:2]", "etchant_smiles": "[OH2:3]", "numbered_atoms": "1 is the centre, 2 leaves it, and 3 or an atom like it attacks. Protons on N, O, S and halogens are free to move, so the names are of the starting forms.", "total_charge": 0, "method": {"search": "A learned potential (OrbMol-v2), with a correction for the solvent that we fitted to DFT, searched at random for the complexes, intermediates and saddles, with protons passing directly or by way of the other molecules. It kept only paths on which the named etchant breaks the named bond, though a water may bind the centre too, and which leave the cluster's other bonds whole. So an attack by another of the molecules, on another bond or on a capping group may be faster. Most of that search ran on a quicker network that we taught to copy the potential, which then refined the lowest. All structures are closed shells, so no path by way of radicals, or of the solid's own electrons and holes, was searched.", "structures_and_vibrations": "B3LYP-D4 in PySCF, in a C-PCM continuum of water with SMD's radii (but at least 2 Å for metals), then converged the lowest candidates, followed each saddle downhill to both its ends by relaxations in short steps, and gave the vibrations, by differences of its forces. Its basis is def2-SVP on H to F, and def2-TZVP on heavier atoms without the main groups' f functions, with diffuse functions on N, chalcogens and halogens. Every structure, vibration and energy here is from DFT or beyond. ", "energies": "Final energies are single points by PySCF, in the def2-TZVPD basis with density fitting, in SMD's continuum of water at 25 °C, with SMD18's radii for Br and I and at least 2 Å for each metal. Elements past Kr have def2's scalar-relativistic core potentials, and there is no other relativity, no spin–orbit coupling and no counterpoise correction. The second continuum is C-PCM, with 1.2 times the van der Waals radii (1.32 Å for H, and at least 2.4 Å for metals) and no surface tensions. The values in a vacuum are on the same structures. There most ions with two or more negative charges don't bind their last electrons, which only the basis holds in. CCSD(T) is a composite estimate of its basis limit in a vacuum, with ωB97M-V's solvation energy added: Hartree–Fock in quadruple zeta, MP2's correlation extrapolated from triple and quadruple zeta (both by PySCF), and Psi4's DLPNO-CCSD(T) less its local MP2 in triple zeta, with its normal cut-offs, but for a tight one on pairs and looser ones on triples. The bases are jun-cc-pV(n+d)Z for H, B to F and Al to Cl, cc-pwCVnZ for the d block, and aug-cc-pwCVnZ less its highest diffuse shell for the heavier p block, with core potentials from Cu on. The d block's outer cores and the heavier p block's d shells are correlated, and other cores are frozen. On 14 small reactions of ours, the local approximation was 0.014 eV (0.6% of their mean size) from canonical CCSD(T) on average, and at most 0.04 eV (3%), and bound every complex a little too weakly.", "charges_and_bond_orders": "Charges, Wiberg's bond orders (both in intrinsic atomic orbitals) and frontier levels are ωB97M-V's in SMD. Atoms are numbered by their lines in that point's own structure, and angles are in degrees.", "free_energies": "A free energy adds to each method's energy the zero-point and thermal terms of a rigid rotor and harmonic oscillator, with Grimme's free-rotor entropy for soft modes, at 1 mol/L. Each state is the lowest arrangement that was found for it, with no symmetry number or entropy of conformers, so values are for one bond. Changes of conformer and of hydrogen bonds, the moves of protons away from an intermediate's centre or within the reactants' and products' complexes, and a metal's uptake of water are all taken to be fast.", "barriers_and_rates": "The barrier is the largest rise in free energy along the path, from the separate reactants, their complex, or any intermediate that is reached before that rise's top. B3LYP-D4, with estimated thermal terms, judges which minima off the path are so reached. But where such a minimum seemed deep enough to raise the barrier, and its way in lay within about 30 kJ/mol of that top, ωB97M-V at 25 °C settles it for all methods. Every method's barrier is along the path that is lowest by ωB97M-V, which needn't be its own lowest. Rates are Eyring's, with no tunnelling or recrossing. The continuum is that of pure water at 25 °C at every temperature, which is a rough stand-in for a hot or concentrated bath, and its own entropy is counted in the energy. Bringing molecules together costs a gas's entropy here, so a barrier from the separate reactants probably grows too fast with temperature, by roughly 15 kJ/mol in 100 K, and these rates give no reliable activation energy."}, "known_errors": "These calculations missed their check against measurements, in every method. On 31 measured rates of molecules in water, ωB97M-V's barriers are 13 kJ/mol (17%) off on average, which is over a hundredfold in rate. It orders 49 of 53 clearly different pairs of molecules' rates rightly, but its differences are about as far off as the measured ones are large. Against 19 etch rates of Si, Ge and their compounds, each taken as one site's barrier, it's 27 kJ/mol (30%) off, and orders only 16 of 21 clear pairs rightly, so it doesn't predict selectivities. Its 22 activation energies are 30 kJ/mol (51%) too low on average. No molecule tested an oxidation, fluoride's attack on Si, or any bond of Si or Ge but Si–O, and nothing tested HfO₂, ZrO₂, a low-k film or any III–V compound but AlN. In our own tests, three new searches in place of the one, with an earlier and less thorough way of following them up, moved 102 barriers by 4 kJ/mol (6%) on average, 13 of them by over 10, and by at most 26. Converging and vibrating the structures again in a triple-zeta basis on every atom moved 21 smaller cases' barriers by 1.2 kJ/mol (1.4%) on average, and by at most 4. The forces leave out the grid's response. Adding it, on a finer grid, moved 34 structures' free energies by 0.3 kJ/mol on average (0.4% of a typical barrier), and by at most 3.", "separate_reactants": {"about": "The zero of every level is the cluster alone at 1 mol/L, and the etchant together with its waters at 7.9 mol/L, which is pure water's 55.3 shared among such clusters, each in the continuum.", "cluster": {"centre": "Si2", "centre's_charge": 1.86, "centre's_neighbours": [{"atoms": "Si2–C1", "group": "CH₃, which leaves", "length_ang": 1.842, "bond_order": 0.79, "charge": -0.95}, {"atoms": "Si2–O3", "group": "OH", "length_ang": 1.65, "bond_order": 0.74, "charge": -0.92, "hydrogen_bonds_accepted": 0, "angle_from_the_leaving_atom": 114}, {"atoms": "Si2–O4", "group": "OH", "length_ang": 1.65, "bond_order": 0.74, "charge": -0.92, "hydrogen_bonds_accepted": 0, "angle_from_the_leaving_atom": 114}, {"atoms": "Si2–O5", "group": "OH", "length_ang": 1.651, "bond_order": 0.75, "charge": -0.92, "hydrogen_bonds_accepted": 0, "angle_from_the_leaving_atom": 106}], "highest_filled_eV": -11.13, "lowest_empty_eV": 0.699}, "etchant_with_its_waters": {"molecules": "7 H₂O", "highest_filled_eV": -11.264}}, "mechanism": "dissociative: the bond breaks before the new group binds", "lowest_path_found": [{"point": "the reactants' complex", "molecules": "SiCH₆O₃ + 7 H₂O", "free_energy_at_25_C_kJ_per_mol": {"ωB97M-V": 9.7, "PBE0-D3(BJ)": 3.4, "r²SCAN-D4": 2.9, "LC-ωPBE-D3(BJ)": 11.0, "ωB97M-V in C-PCM": 6.8}, "energy_without_thermal_terms_by_ωB97M-V_kJ_per_mol": -50.4, "centre": "Si2", "centre's_charge": 1.82, "centre's_neighbours": [{"atoms": "Si2–C5", "group": "CH₃, which leaves", "length_ang": 1.842, "bond_order": 0.81, "charge": -0.94}, {"atoms": "Si2–O1", "group": "OH", "length_ang": 1.657, "bond_order": 0.73, "charge": -0.91, "hydrogen_bonds_accepted": 1, "angle_from_the_leaving_atom": 108}, {"atoms": "Si2–O3", "group": "OH", "length_ang": 1.641, "bond_order": 0.78, "charge": -0.93, "hydrogen_bonds_accepted": 0, "angle_from_the_leaving_atom": 110}, {"atoms": "Si2–O4", "group": "OH", "length_ang": 1.655, "bond_order": 0.73, "charge": -0.92, "hydrogen_bonds_accepted": 1, "angle_from_the_leaving_atom": 113}]}, {"point": "saddle 1", "what": "Between the two ends of its descents, Si2–C5 breaks, H23 moves from O9 to O8, H24 moves from O8 to C5 and H25 moves from O3 to O9.", "unstable_mode_per_cm": "1048i", "that_mode_mostly_changes": ["O8–H24", "C5–H24"], "free_energy_at_25_C_kJ_per_mol": {"ωB97M-V": 197.7, "PBE0-D3(BJ)": 181.3, "r²SCAN-D4": 168.3, "LC-ωPBE-D3(BJ)": 195.3, "ωB97M-V in C-PCM": 201.1}, "energy_without_thermal_terms_by_ωB97M-V_kJ_per_mol": 146.6, "centre": "Si2", "centre's_charge": 1.85, "centre's_neighbours": [{"atoms": "Si2–C5", "group": "CH₄, which leaves", "length_ang": 2.028, "bond_order": 0.43, "charge": -0.92}, {"atoms": "Si2–O1", "group": "OH", "length_ang": 1.631, "bond_order": 0.78, "charge": -0.93, "hydrogen_bonds_accepted": 0, "angle_from_the_leaving_atom": 108}, {"atoms": "Si2–O3", "group": "O", "length_ang": 1.579, "bond_order": 0.97, "charge": -1.03, "hydrogen_bonds_accepted": 3, "angle_from_the_leaving_atom": 109}, {"atoms": "Si2–O4", "group": "OH", "length_ang": 1.631, "bond_order": 0.78, "charge": -0.93, "hydrogen_bonds_accepted": 0, "angle_from_the_leaving_atom": 99}], "other_changing_bonds": [{"atoms": "C5–H24", "length_ang": 1.303, "bond_order": 0.49}, {"atoms": "O8–H24", "length_ang": 1.396, "bond_order": 0.28}]}, {"point": "intermediate 1", "what": "an intermediate with the bond broken and nothing in its place", "molecules": "SiH₂O₃ + CH₄ + 7 H₂O", "free_energy_at_25_C_kJ_per_mol": {"ωB97M-V": 117.9, "PBE0-D3(BJ)": 110.3, "r²SCAN-D4": 100.3, "LC-ωPBE-D3(BJ)": 121.0, "ωB97M-V in C-PCM": 114.5}, "energy_without_thermal_terms_by_ωB97M-V_kJ_per_mol": 83.8, "centre": "Si2", "centre's_charge": 1.91, "centre's_neighbours": [{"atoms": "Si2–C5", "group": "CH₄, which leaves", "length_ang": 3.171, "bond_order": 0, "charge": -0.69}, {"atoms": "Si2–O1", "group": "O", "length_ang": 1.547, "bond_order": 1.14, "charge": -1.01, "hydrogen_bonds_accepted": 3, "angle_from_the_leaving_atom": 92}, {"atoms": "Si2–O3", "group": "OH", "length_ang": 1.589, "bond_order": 0.91, "charge": -0.9, "hydrogen_bonds_accepted": 0, "angle_from_the_leaving_atom": 89}, {"atoms": "Si2–O4", "group": "OH", "length_ang": 1.579, "bond_order": 0.95, "charge": -0.92, "hydrogen_bonds_accepted": 0, "angle_from_the_leaving_atom": 92}]}, {"point": "held point 1", "what": "No lower saddle was found for this part, in which Si2–O6 forms. In its place this is the structure relaxed with Si2–O6 held apart, from which DFT falls to the bonded side when it's let go.", "force_left_on_that_bond_eV_per_ang": 0.11, "free_energy_at_25_C_kJ_per_mol": {"ωB97M-V": 132.0, "PBE0-D3(BJ)": 129.2, "r²SCAN-D4": 117.4, "LC-ωPBE-D3(BJ)": 137.7, "ωB97M-V in C-PCM": 130.4}, "energy_without_thermal_terms_by_ωB97M-V_kJ_per_mol": 93.7, "centre": "Si2", "centre's_charge": 1.88, "centre's_neighbours": [{"atoms": "Si2–C5", "group": "CH₄, which leaves", "length_ang": 3.247, "bond_order": 0, "charge": -0.69}, {"atoms": "Si2–O1", "group": "OH", "length_ang": 1.592, "bond_order": 0.89, "charge": -0.91, "hydrogen_bonds_accepted": 0, "angle_from_the_leaving_atom": 89}, {"atoms": "Si2–O3", "group": "O", "length_ang": 1.534, "bond_order": 1.25, "charge": -1.05, "hydrogen_bonds_accepted": 1, "angle_from_the_leaving_atom": 94}, {"atoms": "Si2–O4", "group": "OH", "length_ang": 1.597, "bond_order": 0.86, "charge": -0.9, "hydrogen_bonds_accepted": 1, "angle_from_the_leaving_atom": 87}, {"atoms": "Si2–O6", "group": "OH₂", "length_ang": 3.366, "bond_order": 0, "charge": -0.8, "hydrogen_bonds_accepted": 1, "angle_from_the_leaving_atom": 169}]}, {"point": "the products' complex", "molecules": "SiH₄O₄ + CH₄ + 6 H₂O", "free_energy_at_25_C_kJ_per_mol": {"ωB97M-V": -76.6, "PBE0-D3(BJ)": -74.3, "r²SCAN-D4": -85.7, "LC-ωPBE-D3(BJ)": -71.2, "ωB97M-V in C-PCM": -80.6}, "energy_without_thermal_terms_by_ωB97M-V_kJ_per_mol": -128.6, "centre": "Si2", "centre's_charge": 1.93, "centre's_neighbours": [{"atoms": "Si2–C5", "group": "CH₄, which leaves", "length_ang": 4.145, "bond_order": 0, "charge": -0.67}, {"atoms": "Si2–O1", "group": "OH", "length_ang": 1.64, "bond_order": 0.73, "charge": -0.91, "hydrogen_bonds_accepted": 1}, {"atoms": "Si2–O3", "group": "OH", "length_ang": 1.627, "bond_order": 0.78, "charge": -0.94, "hydrogen_bonds_accepted": 0}, {"atoms": "Si2–O4", "group": "OH", "length_ang": 1.637, "bond_order": 0.75, "charge": -0.91, "hydrogen_bonds_accepted": 0}, {"atoms": "Si2–O6", "group": "OH", "length_ang": 1.642, "bond_order": 0.74, "charge": -0.91, "hydrogen_bonds_accepted": 1}]}], "barrier": {"at_25_C_kJ_per_mol": {"ωB97M-V": 197.7, "PBE0-D3(BJ)": 181.3, "r²SCAN-D4": 168.3, "LC-ωPBE-D3(BJ)": 195.3, "ωB97M-V in C-PCM": 201.1}, "range_over_the_methods_kJ_per_mol": 32.8, "that_range_as_percent_of_ωB97M-V's_barrier": 17, "by_ωB97M-V_it_runs": "from the separate reactants to saddle 1", "its_parts_by_ωB97M-V_kJ_per_mol": {"energy_in_a_vacuum": 136.5, "the_continuum": 10.1, "zero_point_energy": 0.5, "thermal_enthalpy": -4.5, "minus_T_times_entropy": 55.0}, "the_same_rise_by_the_structures'_B3LYP-D4_kJ_per_mol": 180.8}, "rates": [{"celsius": 25, "barrier_by_ωB97M-V_kJ_per_mol": 197.7, "log10_of_the_rate_per_second_in_pure_water": {"ωB97M-V": -21.8, "PBE0-D3(BJ)": -19.0, "r²SCAN-D4": -16.7, "LC-ωPBE-D3(BJ)": -21.4, "ωB97M-V in C-PCM": -22.4}}, {"celsius": 80, "barrier_by_ωB97M-V_kJ_per_mol": 208.3, "log10_of_the_rate_per_second_in_pure_water": {"ωB97M-V": -17.9, "PBE0-D3(BJ)": -15.5, "r²SCAN-D4": -13.6, "LC-ωPBE-D3(BJ)": -17.6, "ωB97M-V in C-PCM": -18.4}}, {"celsius": 160, "barrier_by_ωB97M-V_kJ_per_mol": 223.8, "log10_of_the_rate_per_second_in_pure_water": {"ωB97M-V": -14.0, "PBE0-D3(BJ)": -12.1, "r²SCAN-D4": -10.5, "LC-ωPBE-D3(BJ)": -13.7, "ωB97M-V in C-PCM": -14.4}}], "another_path": {"mechanism": "direct: no adduct of the new group was found to lie on the path", "points": ["the reactants' complex", {"point": "saddle 2", "what": "Between the two ends of its descents, Si2–O12 forms, Si2–C5 breaks, H23 moves from O9 to O8, H24 moves from O8 to C5 and H25 moves from O3 to O9.", "unstable_mode_per_cm": "910i", "that_mode_mostly_changes": ["O8–H24", "C5–H24"], "free_energy_at_25_C_kJ_per_mol": {"ωB97M-V": 211.4, "PBE0-D3(BJ)": 198.2, "r²SCAN-D4": 184.2, "LC-ωPBE-D3(BJ)": 210.0, "ωB97M-V in C-PCM": 217.3}, "energy_without_thermal_terms_by_ωB97M-V_kJ_per_mol": 159.6, "centre": "Si2", "centre's_charge": 1.84, "centre's_neighbours": [{"atoms": "Si2–C5", "group": "CH₄, which leaves", "length_ang": 2.007, "bond_order": 0.45, "charge": -0.92}, {"atoms": "Si2–O1", "group": "OH", "length_ang": 1.649, "bond_order": 0.73, "charge": -0.91, "hydrogen_bonds_accepted": 1, "angle_from_the_leaving_atom": 106}, {"atoms": "Si2–O3", "group": "O", "length_ang": 1.574, "bond_order": 1.02, "charge": -1.07, "hydrogen_bonds_accepted": 2, "angle_from_the_leaving_atom": 111}, {"atoms": "Si2–O4", "group": "OH", "length_ang": 1.635, "bond_order": 0.78, "charge": -0.93, "hydrogen_bonds_accepted": 0, "angle_from_the_leaving_atom": 97}], "other_changing_bonds": [{"atoms": "C5–H24", "length_ang": 1.286, "bond_order": 0.5}, {"atoms": "O8–H24", "length_ang": 1.428, "bond_order": 0.26}]}, "the products' complex"], "barrier_at_25_C_kJ_per_mol": {"ωB97M-V": 211.4, "PBE0-D3(BJ)": 198.2, "r²SCAN-D4": 184.2, "LC-ωPBE-D3(BJ)": 210.0, "ωB97M-V in C-PCM": 217.3}}, "net_reaction": {"about": "That bond's reaction with the neutral reagent, between separate molecules in the continuum with no explicit water, each at 1 mol/L but for water, which is pure. Against eight measured equilibria, ωB97M-V's net reactions are 28 kJ/mol (109%) too favourable for the four in which HF replaces a borate's OH, and 6 (47%) off on average for the rest.", "smiles": "C[Si](O)(O)O + O >> C + O[Si](O)(O)O", "free_energy_at_25_C_kJ_per_mol": {"ωB97M-V": -99.2, "PBE0-D3(BJ)": -93.7, "r²SCAN-D4": -103.7, "LC-ωPBE-D3(BJ)": -94.5, "CCSD(T)": -100.1, "ωB97M-V in C-PCM": -107.6}, "energy_without_thermal_terms_by_ωB97M-V_kJ_per_mol": -90.0}, "other_saddles_or_held_points": {"about": "These are the structures' own B3LYP-D4 energies, with no thermal terms, above the reactants' complex. None is on the paths above.", "list": [{"between": ["intermediate 1", "an intermediate with the bond broken and nothing in its place"], "is_a_saddle": true, "energy_kJ_per_mol": 129.1, "changing_bonds_ang": ["O–H 1.21", "O–H 1.20"]}, {"between": ["the reactants' complex", "an intermediate with the bond broken and nothing in its place"], "is_a_saddle": true, "energy_kJ_per_mol": 212.3, "changing_bonds_ang": ["Si–C 2.02", "C–H 1.28", "O–H 1.43"]}]}, "starts_in_the_search": 8472, "series": ["Si–CH₃, with OH or F on the centre, in which what changes is the number of F groups on the centre", "Si–CH₃, with OH or OSiH₃ on the centre, in which what changes is the number of OSiH₃ groups on the centre", "Si–CH₃, with OH or CH₃ on the centre, in which what changes is the number of CH₃ groups on the centre", "Si(OH)₃ bound to an organic group, in which what changes is the group that leaves", "Si(OH)₃ bound to a bridging C, in which what changes is the group that leaves", "Si(OH)₃–CH₃ with each etchant"], "structures_ang": {"the separate cluster": ["C -1.303 -0.130 0.599", "Si 0.368 -0.042 -0.171", "O 1.531 -0.867 0.659", "O 0.465 -0.794 -1.636", "O 0.737 1.563 -0.290", "H -1.301 0.343 1.595", "H -1.620 -1.178 0.714", "H -2.048 0.391 -0.025", "H 1.711 -0.606 1.575", "H -0.128 -0.497 -2.342", "H 1.587 1.818 -0.679"], "the reactants' complex": ["O -1.020 -1.464 -0.391", "Si 0.412 -1.881 0.332", "O 0.223 -2.136 1.941", "O 1.476 -0.623 0.174", "C 1.016 -3.425 -0.472", "O -0.533 2.787 0.404", "O -2.232 0.675 0.764", "O 1.157 1.433 2.014", "O 0.787 3.052 -1.991", "O -0.736 -0.863 -3.086", "O -1.008 -0.001 3.127", "O 1.599 0.432 -2.282", "H -1.508 -0.682 -0.022", "H -0.212 -1.423 2.470", "H 1.559 -0.210 -0.735", "H 0.286 -4.242 -0.360", "H 1.970 -3.748 -0.027", "H 1.181 -3.257 -1.549", "H -0.808 3.622 0.813", "H 0.128 2.382 1.032", "H -3.165 0.865 0.581", "H -1.733 1.508 0.565", "H 0.488 1.020 2.600", "H 1.368 0.716 1.371", "H 0.319 3.028 -1.120", "H 1.519 3.675 -1.867", "H -0.614 -1.685 -3.583", "H -0.920 -1.148 -2.160", "H -1.633 0.260 2.408", "H -1.528 -0.045 3.943", "H 0.816 -0.003 -2.692", "H 1.345 1.383 -2.204"], "saddle 1": ["O 0.529 -0.527 2.048", "Si 0.362 0.728 1.019", "O 0.426 0.430 -0.530", "O 1.403 1.840 1.600", "C -1.388 1.658 1.453", "O 1.152 2.373 -2.190", "O 1.994 -1.572 -1.353", "O -2.398 -0.706 0.683", "O -1.497 -0.898 -1.830", "O -0.812 -2.791 1.396", "O 1.925 3.893 -0.065", "O -0.074 -3.300 -1.153", "H 0.100 -1.394 1.844", "H 1.463 -0.792 -1.022", "H 1.594 2.634 1.031", "H -1.102 2.506 0.810", "H -2.491 1.680 1.356", "H -1.196 1.862 2.515", "H 1.898 2.044 -2.713", "H 0.882 1.608 -1.603", "H 2.701 -1.693 -0.702", "H -1.982 -1.518 1.067", "H -2.235 -0.799 -0.300", "H -1.738 0.464 1.064", "H -0.753 -0.360 -1.438", "H -1.154 -1.813 -1.792", "H -0.538 -3.131 0.505", "H -0.916 -3.558 1.978", "H 1.311 4.637 0.031", "H 1.666 3.448 -0.914", "H 0.770 -2.782 -1.248", "H 0.095 -4.169 -1.546"], "intermediate 1": ["O -0.655 -0.376 -0.590", "Si -1.396 0.536 0.415", "O -2.755 0.115 1.125", "O -0.958 2.002 0.804", "C 0.181 -0.689 2.879", "O 1.065 2.895 -2.738", "O 1.964 -1.137 -0.331", "O 1.175 2.998 -0.024", "O 0.146 0.349 -3.101", "O -3.628 -2.277 0.718", "O -1.611 -2.904 -0.997", "O 3.051 1.163 0.672", "H -0.056 2.422 0.444", "H -3.125 -0.829 0.988", "H -1.191 -2.014 -0.889", "H 0.841 -1.184 3.606", "H 0.777 0.035 2.304", "H -0.239 -1.456 2.210", "H 0.722 1.981 -2.916", "H -0.628 -0.172 3.415", "H 1.010 -0.898 -0.406", "H 1.993 -1.844 0.331", "H 1.899 2.360 0.216", "H 1.145 3.002 -1.016", "H -0.140 0.064 -2.199", "H 0.875 -0.247 -3.332", "H -2.929 -2.652 0.120", "H -3.594 -2.812 1.526", "H -0.958 -3.534 -0.658", "H 0.406 3.493 -3.120", "H 2.709 0.306 0.309", "H 3.904 1.303 0.233"], "held point 1": ["O -2.098 0.245 -0.789", "Si -0.506 0.284 -0.800", "O 0.360 1.472 -0.361", "O 0.046 -1.115 -1.338", "C -0.626 1.213 -3.910", "O -0.405 -1.302 2.168", "O -1.252 -3.146 0.227", "O -1.440 1.161 2.769", "O 2.490 -1.730 -0.905", "O -3.247 1.846 0.866", "O 2.342 -1.073 1.717", "O 2.161 1.608 1.607", "H -2.595 0.931 -0.222", "H -0.635 1.598 -4.940", "H 1.043 -1.333 -1.240", "H 0.413 1.001 -3.618", "H -1.058 1.975 -3.244", "H -1.224 0.291 -3.864", "H 0.572 -1.295 2.051", "H -0.738 -2.004 1.565", "H -0.811 -2.649 -0.490", "H -0.779 -3.990 0.272", "H -0.671 1.749 2.714", "H -1.089 0.267 2.530", "H 2.559 -1.516 0.063", "H 3.137 -1.158 -1.346", "H -3.158 2.789 0.657", "H -2.618 1.678 1.620", "H 2.979 -1.392 2.374", "H 2.389 -0.078 1.745", "H 2.945 2.065 1.268", "H 1.511 1.607 0.853"], "the products' complex": ["O -0.895 -0.334 -0.786", "Si 0.602 -0.458 -1.444", "O 1.316 0.988 -1.654", "O 0.330 -1.174 -2.891", "C -1.494 2.983 -2.417", "O 1.600 -1.361 -0.503", "O -1.159 1.525 1.138", "O 2.140 -0.158 1.938", "O 1.492 2.283 0.707", "O -0.475 -0.397 2.918", "O -1.514 -2.291 1.092", "O 0.716 -3.711 0.404", "H -1.058 0.407 -0.142", "H 1.450 1.539 -0.834", "H 1.085 -1.534 -3.380", "H -2.327 3.645 -2.696", "H -1.478 2.848 -1.327", "H -0.543 3.430 -2.743", "H 2.075 -0.656 1.090", "H 1.302 -2.272 -0.221", "H -1.989 1.994 1.315", "H -1.013 0.901 1.899", "H 1.870 1.550 1.241", "H 2.950 -0.467 2.370", "H -1.621 2.005 -2.901", "H 0.531 2.233 0.907", "H -0.853 -1.141 2.400", "H 0.478 -0.382 2.674", "H -1.450 -1.650 0.347", "H -2.432 -2.602 1.102", "H -0.170 -3.375 0.682", "H 0.536 -4.369 -0.284"], "saddle 2": ["O -0.161 0.026 1.222", "Si 1.149 -0.042 0.224", "O 0.828 -0.176 -1.311", "O 2.186 1.138 0.678", "C 2.237 -1.605 0.858", "O 0.326 1.960 -2.777", "O -1.043 -2.252 2.590", "O 0.001 -2.949 0.174", "O -1.351 -1.521 -1.730", "O -2.462 0.402 -0.143", "O 0.764 3.384 1.104", "O -1.225 2.914 -0.704", "H -1.041 0.173 0.784", "H -0.762 -1.357 2.295", "H 1.746 2.012 0.870", "H 2.330 -1.366 1.925", "H 2.431 -2.693 0.780", "H 3.085 -1.218 0.267", "H 0.584 1.150 -2.244", "H 1.150 2.448 -2.919", "H -2.003 -2.188 2.707", "H -0.520 -2.873 1.013", "H -0.576 -2.580 -0.543", "H 1.136 -2.125 0.443", "H -0.498 -0.976 -1.712", "H -1.493 -1.797 -2.647", "H -3.311 0.199 0.279", "H -2.302 -0.310 -0.808", "H 0.011 3.259 0.467", "H 1.196 4.207 0.828", "H -1.726 2.104 -0.478", "H -0.687 2.652 -1.490"]}, "run_times": ["search by a learned potential (OrbMol-v2) plus a model of solvation (32 atoms): 830 s on 32 vCPUs (AMD EPYC).", "convergence of saddles, with the descents to their ends, by B3LYP-D4 in C-PCM water, in PySCF, 5 runs (32 atoms): 682 to 2,810 s each on 8 vCPUs (AMD EPYC).", "relaxation of the lowest candidates by B3LYP-D4 in C-PCM water, in PySCF, 3 runs (32 atoms): 476 to 589 s each on 8 vCPUs (AMD EPYC).", "vibrations by B3LYP-D4 in C-PCM water, in PySCF, 6 runs (32 atoms): 560 to 787 s each on 32 vCPUs (AMD EPYC, Intel Xeon).", "def2-TZVPD single points in PySCF, in four functionals in SMD water, and in ωB97M-V also in C-PCM and a vacuum, 9 runs (32 atoms): 613 to 889 s each on 8 vCPUs (AMD EPYC, Intel Xeon).", "search by a learned potential (OrbMol-v2) plus a model of solvation, 2 runs (11 to 21 atoms): 84 to 900 s each on 16 vCPUs (AMD EPYC).", "relaxation of the lowest candidates by B3LYP-D4 in C-PCM water, in PySCF, 5 runs (3 to 21 atoms): 17 to 242 s each on 4 vCPUs (AMD EPYC).", "vibrations by B3LYP-D4 in C-PCM water, in PySCF, 4 runs (3 to 11 atoms): 7 to 157 s each on 4 vCPUs (AMD EPYC).", "vibrations by B3LYP-D4 in C-PCM water, in PySCF (21 atoms): 243 s on 16 vCPUs (AMD EPYC).", "search by a learned potential (OrbMol-v2) plus a model of solvation, 3 runs (3 to 9 atoms): 10 to 208 s each on 4 vCPUs (AMD EPYC).", "def2-TZVPD single points in PySCF, in four functionals in SMD water, and in ωB97M-V also in C-PCM and a vacuum, 5 runs (3 to 21 atoms): 18 to 243 s each on 4 vCPUs (AMD EPYC, Intel Xeon)."]}